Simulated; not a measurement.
{"formula": "Sb2Te3", "space_group": "R-3m", "property": "a dopant's or impurity's charge states, levels and formation energy", "of": {"defect": "Cd on Sb's site"}, "series": ["Guests on Sb's site in Sb2Te3 (R-3m)", "Cd on Sb's site in different crystals"], "results": {"r²SCAN+rVV10": {"method": {"name": "r²SCAN+rVV10 supercell at one k-point, searched from several starting structures in PBEsol, corrected for its size, and set against HSE06's band edges, with the energies of the states that are stable or nearly so from a larger supercell of 95 atoms at four k-points", "program": "VASP 6.6.1 for the supercells and the alignment of the band edges, and our DFT code for the host's permittivities, gap in HSE06 and competing phases, with our own scripts for the search, the relaxations and the size correction", "known_error": "As it's run here, 23 levels of single acceptors were 0.20 eV from measured ones on average, or 48% of their mean depth, and mostly too deep. It gave no value for 1 more, which may be the harder ones. For impurities of all sorts it missed our pass mark in Ge, since it lacked over a fifth of the levels and it often mistook the change from one guest to another: 29 levels were 24% of the gap off on average, and mostly too high. The tests of the method as it's run here weren't blind: the calculation, and our rules for which values count, were refined after results on those cases had been seen, though nothing was fitted to them. With earlier builds and no larger supercell, a blind test missed our pass mark on 15 acceptors, whose depths were 0.20 eV from measured ones on average (75% of the mean depth), and mostly too large. Formation energies were checked only for 8 interstitial 3d metals in Si, and were 0.43 eV (16%) from measured ones on average, and mostly too low.", "formation_energies": "They are VASP's, all lowered by 0.02 eV, which is our DFT code's difference from it on single points at a charge of −1, each with its own elements. That is because VASP's PAW files here are lighter."}, "values": {"host_band_gap_in_HSE06_eV": 0.43, "stable_charges": [0, -1], "transition_levels": [{"charges": "0/-1", "rests_on": "a hydrogen-like model with r²SCAN's band mass", "above_valence_band_eV": 0.0, "below_conduction_band_eV": 0.43, "kind": "shallow acceptor"}], "formation_energy_with_fermi_level_at_valence_band_top_eV": {"0": 0.16, "-1": 0.16}, "formation_energy_with_fermi_level_in_mid_gap_eV": -0.06, "growth_for_these_energies": {"favours_the_defect": "most", "chemical_potentials_from_elements_at_0_K_eV": {"Cd": -1.03, "Sb": -0.33}, "in_equilibrium_with": ["elemental Te", "solid CdTe from the Materials Project"]}}, "bader_charges": {"method": "Bader's partition of r²SCAN+rVV10's density in our DFT code, on VASP's structures and spins, in units of e. They are usually much smaller than formal charges.", "by_the_cell's_charge": {"−1": {"guest": 0.62, "atom_that_it_replaces": 0.59, "nearest_neighbours": [{"element": "Te", "count": 6, "mean_charge": -0.49, "in_the_perfect_crystal": -0.42}]}}}, "second_code": {"method": "Our DFT code repeated the stable states in r²SCAN+rVV10 as single points on VASP's structures and spins, with its own PAW files and its own energies of the elements. It then searched each for a lower electronic state, with the spin free and the atoms held. The structures, the band edges, any change in a larger supercell and any hydrogen-like estimate are taken from the first calculation, so those aren't checked.", "formation_energy_from_the_elements_in_mid_gap": {"VASP_eV": -0.74, "dft_eV": -0.76, "difference_as_percent": -2.2}, "search_by_charge": {"−1": "It found no state more than 0.05 eV lower."}}}, "HSE06": {"method": {"name": "HSE06 supercell at one k-point, with the atoms relaxed from where r²SCAN+rVV10 left them after a search in PBEsol, and corrected for its size, with r²SCAN+rVV10's changes of energy in a larger supercell of 95 atoms at four k-points", "program": "Our DFT code, after the semilocal runs in VASP 6.6.1, with our own scripts for the search, the relaxations and the size correction", "known_error": "As it's run here, 22 levels of single acceptors were 0.12 eV from measured ones on average, or 29% of their mean depth. It gave no value for 2 more, which may be the harder ones. For impurities of all sorts it missed our pass mark in Ge, since it lacked over a fifth of the levels and it often mistook the change from one guest to another: 30 levels were 24% of the gap off on average, and mostly too high. The tests of the method as it's run here weren't blind: the calculation, and our rules for which values count, were refined after results on those cases had been seen, though nothing was fitted to them."}, "values": {"host_band_gap_eV": 0.47, "stable_charges": [0, -1], "transition_levels": [{"charges": "0/-1", "rests_on": "a hydrogen-like model with r²SCAN's band mass", "above_valence_band_eV": 0.0, "below_conduction_band_eV": 0.47, "kind": "shallow acceptor"}]}}, "DD-RSH-CAM": {"method": {"name": "DD-RSH-CAM supercell at one k-point, with the atoms relaxed from where r²SCAN+rVV10 left them after a search in PBEsol, and corrected for its size, with r²SCAN+rVV10's changes of energy in a larger supercell of 95 atoms at four k-points", "program": "Our DFT code, after the semilocal runs in VASP 6.6.1, with our own scripts for the search, the relaxations and the size correction", "known_error": "As it's run here, 20 levels of single acceptors were 0.53 eV from measured ones on average, or 122% of their mean depth, and mostly too deep. We count that as a miss. It gave no value for 4 more, which may be the harder ones. For impurities of all sorts it missed our pass mark in Ge, since it lacked over a fifth of the levels and it often mistook the change from one guest to another: 30 levels were 23% of the gap off on average, and mostly too high. The tests of the method as it's run here weren't blind: the calculation, and our rules for which values count, were refined after results on those cases had been seen, though nothing was fitted to them."}, "values": {"host_band_gap_eV": 0.28, "stable_charges": [0, -1], "transition_levels": [{"charges": "0/-1", "rests_on": "a hydrogen-like model with r²SCAN's band mass", "above_valence_band_eV": 0.0, "below_conduction_band_eV": 0.28, "kind": "shallow acceptor"}]}}}, "agreement": "The functionals r²SCAN+rVV10, HSE06 and DD-RSH-CAM agree that this defect can turn negative (an acceptor level), and that it is stable at a charge of 0 and −1. A level counts here however deep it is, and needn't dope the crystal. The one level that can be compared is (0/−1): r²SCAN+rVV10, HSE06 and DD-RSH-CAM make it shallow by the same hydrogen-like model, and differ by under 1% of the gap. These results aren't independent: the hybrids start from r²SCAN+rVV10's structures and spins, or from each other's, and try no other charge, and r²SCAN+rVV10 takes HSE06's band edges.", "formation_energy_from_the_elements_in_mid_gap": {"about": "The guest comes from its element at 0 K, and any atom that it replaces returns to its own, so no compound limits their chemical potentials. The Fermi level is in the middle of HSE06's gap, and each method has its own lowest charge there. The elements have r²SCAN's structures and magnetic orders in each method, but for weak moments and moves worth under 0.05 eV, and any change that r²SCAN found in a larger supercell is added in each. Unless it's noted otherwise, the r²SCAN and rev-vdW-DF2 values are VASP's, shifted by our DFT code's difference from it on single points in r²SCAN. The HSE06 value comes from the same code and supercells as its levels, with no dispersion forces. The rev-vdW-DF2 value comes from single points in VASP on r²SCAN's structures and spins, at each charge within 0.5 eV of the lowest in r²SCAN. HSE06's and rev-vdW-DF2's formation energies haven't been checked against measurements.", "r²SCAN+rVV10": {"program": "VASP, shifted towards our DFT code", "charge": -1, "energy_eV": -0.76}, "HSE06": {"program": "our DFT code", "charge": -1, "energy_eV": -0.82, "by_charge_with_fermi_level_at_valence_band_top_eV": {"−1": -0.58}}, "rev-vdW-DF2": {"program": "VASP, shifted towards our DFT code", "charge": -1, "energy_eV": -0.51}, "agreement": {"on_the_sign": "they agree", "spread_eV": 0.31, "spread_as_percent_of_the_mean_size": 44}}, "explaining_quantities": {"about": "These are for the first supercell, and the charges that came out stable, except those whose energy is only an estimate. Each functional relaxes from the last one's structure, and stops once it's predicted to gain under 8 meV more (16 in r²SCAN, after its first step), so distances may be a few hundredths of an Å off its own minimum, or still the last one's. One k-point can split bonds that should be equal, by as much as 6% for a soft centre in a narrow gap, and so a splitting of that size doesn't show a real distortion. A guest's move off its site may be false too. Orbitals are Kohn–Sham ones at the supercell's one k-point, which misses the band edges, and count from that functional's own valence-band top with no correction for the cell's charge, so they aren't transition levels. The nearest atoms needn't all be bonded.", "host_band_edges_on_r²SCAN+rVV10's_structure_with_the_mean_potentials_aligned": {"r²SCAN+rVV10": {"valence_band_top_eV": 0.0, "conduction_band_bottom_eV": 0.26}, "HSE06": {"valence_band_top_eV": -0.16, "conduction_band_bottom_eV": 0.27}}, "host_static_permittivity_in_r²SCAN_principal_values": [32.1, 232.4, 232.4], "r²SCAN+rVV10": {"moments_and_shares": "within VASP's atomic spheres", "nearest_atoms_of_the_replaced_atom_Å": {"Te": [2.98, 3.01, 3.02, 3.16, 3.17, 3.17]}, "by_charge": {"-1": {"no_atom_moved_in_this_functional": true, "nearest_atoms_Å": {"Te": [2.93, 2.93, 2.95, 3.17, 3.17, 3.2]}, "guest_off_its_site_Å": 0.09, "largest_move_of_a_host_atom_Å": 0.07, "the_cell's_moment_μB": 0, "highest_filled_orbital": {"eV": -0.3, "percent_on_the_guest": 1}, "lowest_empty_orbital": {"eV": 0.39, "percent_on_the_guest": 2}}}}, "HSE06": {"moments_and_shares": "Hirshfeld's and Voronoi's, in our DFT code", "nearest_atoms_of_the_replaced_atom_Å": {"Te": [2.97, 3.0, 3.0, 3.15, 3.16, 3.16]}, "by_charge": {"-1": {"nearest_atoms_Å": {"Te": [2.95, 2.95, 2.96, 3.18, 3.19, 3.21]}, "guest_off_its_site_Å": 0.11, "largest_move_of_a_host_atom_Å": 0.07, "the_cell's_moment_μB": 0, "highest_filled_orbital": {"eV": -0.29, "percent_on_the_guest": 1}, "lowest_empty_orbital": {"eV": 0.67, "percent_on_the_guest": 2}}}}, "DD-RSH-CAM": {"moments_and_shares": "Hirshfeld's and Voronoi's, in our DFT code", "nearest_atoms_of_the_replaced_atom_Å": {"Te": [2.97, 3.0, 3.01, 3.16, 3.17, 3.17]}, "by_charge": {"-1": {"nearest_atoms_Å": {"Te": [2.96, 2.97, 2.98, 3.19, 3.2, 3.22]}, "guest_off_its_site_Å": 0.11, "largest_move_of_a_host_atom_Å": 0.07, "the_cell's_moment_μB": 0, "highest_filled_orbital": {"eV": -0.3, "percent_on_the_guest": 1}, "lowest_empty_orbital": {"eV": 0.49, "percent_on_the_guest": 2}}}}}, "structure": {"host": {"relaxed_in": "r²SCAN+rVV10", "relaxed_by": "our DFT code", "cell": {"a": 4.286, "c": 30.922}, "sites": [["Sb", "6c", 0, 0, 0.3973], ["Te", "3a", 0, 0, 0], ["Te", "6c", 0, 0, 0.2145]], "starting_structure": "a measured one from the Crystallography Open Database"}, "defect_in_r²SCAN+rVV10": {"supercell_vectors_Å": [[10.716, -3.712, 0.0], [-4.286, 2.475, -10.307], [0.0, 14.849, 0.0]], "the_16_nearest_atoms_from_the_guest_by_charge_Å": {"-1": [["Te", 2.15, -1.21, 1.59], ["Te", -0.01, 2.49, 1.55], ["Te", -2.17, -1.23, 1.57], ["Te", 0.03, -2.4, -2.06], ["Te", -2.09, 1.24, -2.04], ["Te", 2.12, 1.25, -2.04], ["Sb", -4.24, 0.0, -0.09], ["Sb", -2.12, -3.67, -0.09], ["Sb", 2.17, -3.69, -0.09], ["Sb", 2.13, 3.72, -0.08], ["Sb", 4.29, 0.0, -0.04], ["Sb", -2.12, 3.73, -0.07], ["Sb", -2.11, -1.21, -4.05], ["Sb", 0.04, 2.49, -4.02], ["Sb", 2.18, -1.19, -4.03], ["Te", 0.0, -4.9, 1.61]]}}}, "notes": {"on all the methods": ["Charges from +1 to −1 were calculated, in a supercell of 50 atoms whose images lie 11.3 Å apart. There, at one mean-value k-point, away from Γ, VASP relaxed 19 defect structures with PBEsol, and then, with r²SCAN+rVV10, the best at each charge that the defect held. A relaxation stops, often at its first step in the second functional, once it is predicted to gain under 4 meV more in the first or 8 meV in the second (16 after its first step), and that gain is counted. One that runs out of steps may have up to 50 meV left. The size correction (after Kumagai and Oba) uses a static permittivity of 32 to over 200 by axis. Across a direct gap of only 0.29 eV that permittivity may be too large, and so the correction too small. It may also be unconverged. Of the structures in PBEsol, 4 began from random distortions, at a charge of −1. Where PBEsol left other forms near the best there, the lowest few were relaxed in r²SCAN+rVV10 too. That stage found no clearly lower state that is counted.", "Only the nearest neighbours are listed, so longer bonds may be left out.", "Every value leaves out spin–orbit coupling, which in r²SCAN+rVV10 narrows the host's gap by 0.16 eV (59%).", "The host was relaxed with its symmetry kept. On a coarser k-mesh that both codes took, VASP's gap with the supercell's PAW files differs from our DFT code's in HSE06 by −0.080 eV (−18.4%), and in DD-RSH-CAM by −0.078 eV (−27.9%). The conduction-band bottom is set by our DFT code's gap, so depths below it from VASP's cells would change by as much against VASP's own.", "DD-RSH-CAM's share of exact exchange comes from the electronic permittivity in r²SCAN, and wasn't made self-consistent. Fitted to the screening in the random-phase approximation on r²SCAN's bands, its inverse range is 1.18 Å⁻¹.", "Spin–orbit coupling closes the host's gap in r²SCAN, or nearly does, and may invert its bands, so that gap's change may understate how far the edges move.", "The search can still miss a lower structure. In 91 settled defects of a random sample, twelve further random starting structures at each charge that they held lowered the least energy at some Fermi level by over 0.1 eV in 11, in r²SCAN's first supercell. The median of those falls was 0.4 eV (17% of the gap), and the largest 1.9 eV. Counting unstable charges too, 27 of 424 states fell by over 0.1 eV. This record's values include no such further random structures.", "To scale any error here, 0.1 eV is 23% of this crystal's gap in HSE06. The tests and other runs of ours that the methods' notes cite mostly used earlier builds of the programs."], "on r²SCAN+rVV10": ["Aligned by the mean electrostatic potential, HSE06's valence-band top lies 0.16 eV below r²SCAN+rVV10's, and its conduction-band bottom 0.02 eV above r²SCAN+rVV10's, whose gap is 0.26 eV with the supercell's settings. Unless it is said below, a deep level stays put while those edges move, so its depth changes by that edge's shift.", "With r²SCAN+rVV10, VASP also relaxed the states that are stable or nearly so in a larger supercell, of 95 atoms whose images lie 14.9 Å apart, and corrected them likewise. That changed their energies by +0.02 eV at −1. In that cell they and the perfect crystal were last relaxed with four k-points in place of one, which by itself changed their energies by up to 0.07 eV. The results include those changes, while the structures are the first cell's. Any other charge takes the change of the nearest one that was repeated. Counting from the valence-band top, the first cell alone gave (0/−1) shallow, under 0.01 eV from the valence-band top by a hydrogen-like model.", "The level (0/−1) is shallow: no deeper state of its hole was found by a search that began in PBEsol, and a hydrogen-like model with a calculated band mass of 0.13 free-electron masses binds it by under 0.01 eV.", "At a charge of −1, it has 6 Te at 2.93 to 3.20 Å, where Sb had 6 Te at 3.00 to 3.17 Å.", "With the Fermi level less than 0.27 eV below the conduction-band bottom its energy is below zero, so it would form until it had pushed the Fermi level back.", "The chemical potentials rest on energies at 0 K in r²SCAN+rVV10, by our DFT code, of the elements, the host and any competing phases, each relaxed within its symmetry and searched for lower magnetic states in small cells. Those phases were picked from lists of known and predicted crystals by earlier calculations and learned potentials' estimates, so one may have been missed. Unmeasured cells that seem to be only the host with a little of the guest weren't counted."], "on HSE06": ["Our DFT code then relaxed the perfect cell and two of the defect's structures in HSE06, on the same lattice but without dispersion forces. The perfect cell's atoms moved by up to 0.03 Å, which gained 0.04 eV, and the defect's structures were given the same moves beforehand. The valence-band top and the gap of 0.47 eV are HSE06's by our DFT code for the crystal's own cell, whose atoms were relaxed likewise, but on a k-mesh and with its symmetry kept. That widened the gap by 0.04 eV.", "At each structure's end our DFT code searched for a lower electronic state, with the net spin free. The atoms were held in that search, so it can miss a state that is lower only once they have moved. For the states that count it found none more than 0.03 eV lower.", "With r²SCAN+rVV10, VASP also relaxed the states that are stable or nearly so in a larger supercell, of 95 atoms whose images lie 14.9 Å apart, and corrected them likewise. That changed their energies by +0.02 eV at −1. In that cell they and the perfect crystal were last relaxed with four k-points in place of one, which by itself changed their energies by up to 0.07 eV. HSE06 wasn't run in that cell, and its energies at those charges are given the same changes. Any other charge takes the change of the nearest one that was repeated.", "As the Fermi level rises through the gap, the defect's charge goes from 0 to −1. (0/−1) is shallow: no deeper state of its hole was found, and a hydrogen-like model with a calculated band mass of 0.13 free-electron masses binds it by under 0.01 eV. No positive state was found to be stable in the gap.", "Counting from the valence-band top, the study from r²SCAN+rVV10's energies, in HSE06's gap of 0.43 eV on r²SCAN's structure, has (0/−1) shallow, under 0.01 eV from the valence-band top by a hydrogen-like model.", "At a charge of −1, it has 6 Te at 2.95 to 3.21 Å, where Sb had 6 Te at 2.99 to 3.16 Å.", "In HSE06 some of the charge is in a band at a charge of 0, so that state is left out.", "The defect's own relaxation in HSE06 gained 0.01 eV at −1.", "These further numbers aren't settled. A state at a charge of 0 isn't counted, since some of the charge is in a band. If it is counted, then by HSE06's own states, at 0 and −1, (0/−1) lies 0.19 eV inside the valence band. The energy of so spread a hole depends on the cell. At its one k-point, the perfect crystal's highest filled level lies 0.29 eV below the valence-band top, and the hole gains up to 0.08 eV by exchange with itself.", "A shallow level's depth isn't the hybrid's own, since the model takes the mass and permittivity that the study in r²SCAN used."], "on DD-RSH-CAM": ["Our DFT code then relaxed the perfect cell and two of the defect's structures in DD-RSH-CAM, on the same lattice but without dispersion forces. The perfect cell's atoms moved by up to 0.01 Å, which gained 0.00 eV, and the defect's structures were given the same moves beforehand. The valence-band top and the gap of 0.28 eV are DD-RSH-CAM's by our DFT code for the crystal's own cell, whose atoms were relaxed likewise, but on a k-mesh and with its symmetry kept. That hardly changed the gap. DD-RSH-CAM's share of exact exchange falls from 100% at short range to 3% at long range, which is the inverse of the crystal's electronic permittivity, and is half way between at 0.4 Å.", "At each structure's end our DFT code searched for a lower electronic state, with the net spin free. The atoms were held in that search, so it can miss a state that is lower only once they have moved. For the states that count it found none more than 0.03 eV lower.", "With r²SCAN+rVV10, VASP also relaxed the states that are stable or nearly so in a larger supercell, of 95 atoms whose images lie 14.9 Å apart, and corrected them likewise. That changed their energies by +0.02 eV at −1. In that cell they and the perfect crystal were last relaxed with four k-points in place of one, which by itself changed their energies by up to 0.07 eV. DD-RSH-CAM wasn't run in that cell, and its energies at those charges are given the same changes. Any other charge takes the change of the nearest one that was repeated.", "As the Fermi level rises through the gap, the defect's charge goes from 0 to −1. (0/−1) is shallow: no deeper state of its hole was found, and a hydrogen-like model with a calculated band mass of 0.13 free-electron masses binds it by under 0.01 eV. No positive state was found to be stable in the gap.", "Counting from the valence-band top, the study from r²SCAN+rVV10's energies, in HSE06's gap of 0.4 eV, has (0/−1) shallow, under 0.01 eV from the valence-band top by a hydrogen-like model.", "At a charge of −1, it has 6 Te at 2.96 to 3.22 Å, where Sb had 6 Te at 2.99 to 3.17 Å.", "In DD-RSH-CAM some of the charge is in a band at a charge of 0, so that state is left out.", "The defect's own relaxation in DD-RSH-CAM gained 0.01 eV at −1.", "These further numbers aren't settled. A state at a charge of 0 isn't counted, since some of the charge is in a band. If it is counted, then by DD-RSH-CAM's own states, at 0 and −1, (0/−1) lies 0.23 eV inside the valence band. The energy of so spread a hole depends on the cell. At its one k-point, the perfect crystal's highest filled level lies 0.30 eV below the valence-band top, and the hole gains up to 0.05 eV by exchange with itself.", "A shallow level's depth isn't the hybrid's own, since the model takes the mass and permittivity that the study in r²SCAN used."]}, "run_times": ["HSE06 single point, with a search for lower states, in our DFT code (50 atoms): 193 s on 8 vCPUs (AMD EPYC).", "HSE06 relaxation, with a search for lower states, in our DFT code, 3 runs (50 atoms): 161 to 700 s each on 8 vCPUs (AMD EPYC).", "HSE06 band edges of the host in our DFT code (5 atoms): 8 s on 16 vCPUs (AMD EPYC).", "HSE06 relaxation of the host's own cell in our DFT code (5 atoms): 22 s on 8 vCPUs (Intel Xeon).", "HSE06 band edges of the host in our DFT code (5 atoms): 18 s on 8 vCPUs (Intel Xeon).", "DD-RSH-CAM single point, with a search for lower states, in our DFT code (50 atoms): 222 s on 8 vCPUs (AMD EPYC).", "DD-RSH-CAM relaxation, with a search for lower states, in our DFT code, 3 runs (50 atoms): 157 to 501 s each on 8 vCPUs (AMD EPYC).", "DD-RSH-CAM band edges of the host in our DFT code (5 atoms): 7 s on 16 vCPUs (AMD EPYC).", "DD-RSH-CAM relaxation of the host's own cell in our DFT code (5 atoms): 43 s on 8 vCPUs (Intel Xeon).", "DD-RSH-CAM band edges of the host in our DFT code (5 atoms): 16 s on 8 vCPUs (AMD EPYC).", "HSE06 single point of a reference in our DFT code, 2 runs (2 atoms): 17 to 18 s each on 8 vCPUs (AMD EPYC).", "r²SCAN+rVV10 single point, with a search for lower states, in our DFT code, 2 runs (50 atoms): 62 to 142 s each on 8 vCPUs (AMD EPYC, Intel Xeon).", "r²SCAN+rVV10 single point of a reference in our DFT code, 2 runs (2 atoms): 4 to 18 s each on 8 vCPUs (AMD EPYC, Intel Xeon)."]}